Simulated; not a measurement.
{"title": "Diffusion of H through IrO₂, as an interstitial", "series": ["H in conducting borides, oxides and phosphides, between the sites", "Light impurities in IrO₂, between the sites"], "method": "Plane-wave PAW DFT in VASP 6.6.1, in a neutral periodic cell of the ideal crystal, of fixed size, with no spin–orbit coupling. The supercells have no spin, though PBEsol tested the guest's main structures for a moment. The learned potentials PET-MAD-S 1.6 and PET-OMat-S 1.0 proposed structures and shaped the optimiser's steps, and give none of the values. r²SCAN relaxed them with quicker settings: a coarse 2×2×2 k-mesh, a smearing of 0.2 eV, a cutoff of 400 eV, and softer PAW datasets, some with fewer semicore shells. Those also gave the guest's force constants, by central differences with the host held still. Its final energies are single points at 500 eV, with the recommended or harder datasets, on a 5×5×5 mesh in the coarse mesh's density (Harris's energy), extrapolated from a smearing of 0.1 eV to none. For those each structure was given any symmetry that it had within 0.1 Å, and stretched to those datasets' lattice, which was relaxed at 800 eV. r²SCAN+rVV10, PBEsol and RPBE gave single points at those structures on the coarse mesh, stretched to each one's own lattice (for r²SCAN+rVV10 only to first order, by the pressure), and take r²SCAN's correction for the mesh and its force constants. Each relaxed its own gases and elements.", "search": "Between them the potentials found 11 forms and tried 63 paths. r²SCAN's runs on those that could matter numbered 6 for single points, 1 for relaxations and 2 for searches for saddles. Each new saddle that converged was followed down to its ends. Twenty random cases were searched again, harder and from another seed but with the same potentials. They gave no path that was over 0.02 eV (1%) lower. The guest may push out a host atom that stays near, but the crystal has no other defect. In a real film, grain boundaries are often much faster than the lattice.", "definitions": "A migration barrier is the highest saddle of the lowest path found on which the guest can travel without end in those directions, over its lowest form. Directions are on the conventional cell's three axes. The diffusivity is a lone interstitial's, from harmonic transition-state theory for each hop found, summed over the crystal's network of them. It counts only the guest's own vibrations, and leaves out the host's, tunnelling, recrossing, expansion, melting and changes of phase. The theory fails where a barrier is under a few kT, and an error of 0.1 eV is 0.75 decades at 400 °C. The activation energy and D₀ are those of the tangent to ln D against 1/kT. The permeability is the interstitials' steady flux times a film's thickness, with 1 bar of each named gas on one side and no guest on the other. It assumes a dilute solution, surfaces in equilibrium with the gases, and that no compound of the guest forms, so under a reactive gas it's only a coefficient, to be scaled down to the guest's real activity. A relaxation volume is the defect's swelling of the crystal at a fixed shape: the rise in the cell's pressure times its volume, over the bulk modulus for an even scaling of the perfect crystal. A free crystal's can differ much where the crystal is anisotropic or its atoms shift under pressure, and a small one even in sign. The strain energy is roughly what the even swelling would release, and hasn't been taken off.", "known_errors": "The main method was set against measurements of hydrogen in compounds: 1 of its activation energies was off by 22% (0.10 eV too high). That had too few cases for a verdict. Any other quantity here is unchecked. In tests, a still finer mesh moved barriers by up to 0.04 eV (3%) in eight cases, harder datasets at 600 eV by up to 0.01 eV (1%) in six, and a self-consistent density by as much in five. The fine mesh's own correction can be 0.2 eV (about 10%), so the path that the coarse one chose may not be quite the lowest. The cell's size wasn't tested. Relaxation volumes come from the coarse mesh, and were up to 12% off for five interstitials, and probably about 20% for copper's vacancy, though one doubtful test gave 50%. A hop that seemed to lie well under the highest had only one single point, which can miss its top.", "host": {"name": "IrO₂", "structure": "rutile", "space_group": "P4_2/mnm (136)", "r²SCAN lattice constants, Å": [4.505, 4.505, 3.177], "r²SCAN bulk modulus, under a uniform stretch with no relaxation, GPa": 307, "supercell": "144 sites, about 13 Å or more from their images", "formation energy, eV per atom": {"r²SCAN": -0.89, "r²SCAN+rVV10": -0.94, "PBEsol": -0.85, "RPBE": -0.58}, "r²SCAN mean Bader charges, e": {"Ir": 1.75, "O": -0.87}}, "traps": "In r²SCAN, the Ir vacancy binds this guest by 1.88 eV. In r²SCAN, the O vacancy binds this guest by 0.83 eV. Such traps lower the effective diffusivity, but not the steady permeation by interstitials.", "values": {"migration barrier along [0 0 1], eV": {"static": {"r²SCAN": 0.94, "r²SCAN+rVV10": 0.93, "PBEsol": 0.8, "RPBE": 0.89}, "with zero-point energies": {"r²SCAN": 0.79, "r²SCAN+rVV10": 0.78, "PBEsol": 0.65, "RPBE": 0.74}}, "migration barrier in all three dimensions, eV": {"static": {"r²SCAN": 1.77, "r²SCAN+rVV10": 1.79, "PBEsol": 1.74, "RPBE": 1.66}, "with zero-point energies": {"r²SCAN": 1.69, "r²SCAN+rVV10": 1.71, "PBEsol": 1.67, "RPBE": 1.58}}, "agreement": "r²SCAN, r²SCAN+rVV10, PBEsol and RPBE put the lowest static barrier from 0.80 to 0.94 eV, a spread of 15% of r²SCAN's value.", "diffusivity in the fastest direction": {"direction, in r²SCAN at 400 °C": "along [0 0 1]", "log₁₀ D, with D in m²/s": {"100 °C": {"r²SCAN": -17.0, "r²SCAN+rVV10": -16.9, "PBEsol": -15.2, "RPBE": -16.4}, "400 °C": {"r²SCAN": -12.1, "r²SCAN+rVV10": -12.0, "PBEsol": -11.1, "RPBE": -11.7}, "800 °C": {"r²SCAN": -9.8, "r²SCAN+rVV10": -9.7, "PBEsol": -9.1, "RPBE": -9.5}}, "activation energy at 400 °C, eV": {"r²SCAN": 0.83, "r²SCAN+rVV10": 0.82, "PBEsol": 0.7, "RPBE": 0.78}, "log₁₀ D₀ at 400 °C, with D₀ in m²/s": {"r²SCAN": -5.9, "r²SCAN+rVV10": -5.9, "PBEsol": -5.9, "RPBE": -5.9}}, "diffusivity in the slowest direction": {"direction, in r²SCAN at 400 °C": "within the (0 0 1) plane", "log₁₀ D, with D in m²/s": {"100 °C": {"r²SCAN": -29.3, "r²SCAN+rVV10": -29.5, "PBEsol": -28.9, "RPBE": -27.8}, "400 °C": {"r²SCAN": -18.9, "r²SCAN+rVV10": -19.0, "PBEsol": -18.7, "RPBE": -18.1}, "800 °C": {"r²SCAN": -14.1, "r²SCAN+rVV10": -14.2, "PBEsol": -14.0, "RPBE": -13.5}}, "activation energy at 400 °C, eV": {"r²SCAN": 1.73, "r²SCAN+rVV10": 1.75, "PBEsol": 1.7, "RPBE": 1.62}, "log₁₀ D₀ at 400 °C, with D₀ in m²/s": {"r²SCAN": -6.0, "r²SCAN+rVV10": -6.0, "PBEsol": -6.0, "RPBE": -6.0}}, "r²SCAN's diffusivity of deuterium over that of H": {"100 °C": 0.25, "400 °C": 0.43, "800 °C": 0.56}, "log₁₀ of the permeability in the fastest direction, in atoms m⁻¹ s⁻¹": {"under H₂": {"100 °C": {"r²SCAN": 6.3, "r²SCAN+rVV10": 6.6, "PBEsol": 7.2, "RPBE": 3.6}, "400 °C": {"r²SCAN": 12.2, "r²SCAN+rVV10": 12.4, "PBEsol": 12.7, "RPBE": 10.7}, "800 °C": {"r²SCAN": 14.9, "r²SCAN+rVV10": 15.1, "PBEsol": 15.3, "RPBE": 14.0}}}}, "the lowest form, in r²SCAN": {"form": "The guest lies 1.27 Å from the nearest site, which is one of O.", "guest's nearest atoms' distances, Å": {"O": [0.99]}, "guest's Bader charge, e": 0.65, "guest's Bader volume, Å³": 1.2, "quanta of the guest's vibrations, meV": [122, 141, 390], "relaxation volume, Å³": 3.3, "strain energy of the fixed cell, eV": 0.01, "atoms around the guest (x y z from it, Å)": "O 0.64 -0.76 0.00; O -0.86 1.75 0.00; O -1.48 -0.47 1.60; O -1.48 -0.47 -1.60; Ir 2.29 0.48 0.00; Ir -2.34 0.41 0.00; Ir -0.08 -1.85 1.62; Ir -0.08 -1.85 -1.62; O 1.38 1.31 1.59; O 1.38 1.31 -1.59; O -0.91 -2.70 0.00; Ir -0.04 2.67 1.59; Ir -0.04 2.67 -1.59; O 0.80 -0.97 3.18; O 0.80 -0.97 -3.18; O 3.08 -0.44 1.59; O 3.08 -0.44 -1.59"}, "the highest saddle for travel along [0 0 1], in r²SCAN": {"on a hop in which": "the guest moves 1.7 Å", "form": "The guest lies 1.44 Å from the nearest site, which is one of O.", "guest's nearest atoms' distances, Å": {"O": [1.21, 1.33]}, "guest's Bader charge, e": 0.61, "guest's Bader volume, Å³": 1.2, "quanta of the guest's vibrations across the path, meV": [161, 195], "relaxation volume, Å³": 3.0, "strain energy of the fixed cell, eV": 0.01, "atoms around the guest (x y z from it, Å)": "O 0.22 0.94 0.72; O 0.66 -0.91 -0.70; Ir 1.85 -0.28 0.85; O -1.95 0.64 -0.79; Ir -0.56 2.05 -0.82; O -1.42 -1.65 0.82; O 0.33 1.19 -2.39; Ir -0.57 -2.52 -0.77; O 2.62 0.61 -0.76; O 0.92 -1.13 2.41; Ir 1.70 -0.21 -2.35; Ir -2.81 -0.25 0.81; Ir -0.55 1.97 2.39; O -1.95 0.60 2.40; O -1.41 -1.65 -2.36; O -1.39 2.86 0.81; O 0.34 -3.35 0.81; Ir -0.52 -2.49 2.40"}, "the highest saddle for travel in all three dimensions, in r²SCAN": {"on a hop in which": "the guest moves 2.53 Å", "form": "The guest lies 1.0 Å from the nearest site, which is one of O.", "guest's nearest atoms' distances, Å": {"O": [1.03]}, "guest's Bader charge, e": 0.56, "guest's Bader volume, Å³": 1.4, "quanta of the guest's vibrations across the path, meV": [184, 317], "relaxation volume, Å³": 4.4, "strain energy of the fixed cell, eV": 0.01, "atoms around the guest (x y z from it, Å)": "O -0.14 -0.14 -1.01; Ir -1.15 -1.15 0.69; Ir 1.29 1.29 -1.00; O 0.34 2.06 0.61; O 2.06 0.34 0.61; O -0.23 -0.23 2.24; O -2.49 0.30 0.65; O 0.30 -2.49 0.65; Ir 1.18 1.18 2.22; O -1.95 -1.95 -0.96; Ir -1.09 -1.09 -2.57; O 0.37 2.10 -2.57; O 2.10 0.37 -2.57; O -1.93 2.56 -0.96; O 2.56 -1.93 -0.96"}, "path": {"about": "These hops can be repeated without end, with any steps between forms that differ by under 0.35 Å, which are taken to have no barrier and aren't listed. Energies here are r²SCAN's with the quicker settings, which can be 0.1 eV or more off, over form A, which is the lowest. A form with no energy wasn't fully relaxed in DFT, and its shape may be a learned potential's.", "forms": {"A": {"energy, eV": 0.0, "form": "The guest lies 1.27 Å from the nearest site, which is one of O.", "guest's nearest atoms' distances, Å": {"O": [0.99]}}}, "hops": [{"from": "A", "to": "A", "in which": "the guest moves 1.7 Å", "top, eV": 0.92}]}, "run_times": ["a perfect crystal, relaxed in r²SCAN in VASP, 3 runs (1 to 6 atoms): 86 to 685 s each on 32 vCPUs (AMD EPYC, Intel Xeon).", "a perfect crystal, relaxed in PBEsol in VASP, 2 runs (1 to 6 atoms): 42 to 514 s each on 32 vCPUs (AMD EPYC).", "a perfect crystal, relaxed in RPBE in VASP, 2 runs (1 to 6 atoms): 52 to 470 s each on 32 vCPUs (AMD EPYC).", "a perfect crystal, relaxed in r²SCAN+rVV10 in VASP, 2 runs (1 to 6 atoms): 92 to 683 s each on 32 vCPUs (AMD EPYC).", "a reference gas, relaxed in r²SCAN in VASP, with its vibrations, 2 runs (2 atoms): 197 to 478 s each on 16 vCPUs (AMD EPYC).", "a reference gas, relaxed in PBEsol in VASP, with its vibrations, 2 runs (2 atoms): 195 to 297 s each on 16 vCPUs (AMD EPYC).", "a reference gas, relaxed in RPBE in VASP, with its vibrations, 2 runs (2 atoms): 90 to 297 s each on 16 vCPUs (AMD EPYC).", "a reference gas, relaxed in r²SCAN+rVV10 in VASP, with its vibrations, 2 runs (2 atoms): 550 to 1,077 s each on 16 vCPUs (AMD EPYC).", "single points in r²SCAN and r²SCAN+rVV10 in VASP, with Bader charges by critic2, and r²SCAN's levels on the fine mesh, 4 runs (144 to 145 atoms): 8,943 to 14,634 s each on 32 vCPUs (AMD EPYC, Intel Xeon).", "a PBEsol single point in VASP, on the coarse mesh, 4 runs (144 to 145 atoms): 1,275 to 1,385 s each on 16 vCPUs (AMD EPYC).", "a RPBE single point in VASP, on the coarse mesh, 4 runs (144 to 145 atoms): 1,253 to 1,484 s each on 16 vCPUs (AMD EPYC, Intel Xeon).", "a search for forms and paths with the learned potential PET-MAD-S 1.6, which only proposes structures (145 atoms): 2,224 s on 8 vCPUs (AMD EPYC).", "a search for forms and paths with the learned potential PET-OMat-S 1.0, which only proposes structures (145 atoms): 1,024 s on 8 vCPUs (AMD EPYC).", "the choice of the next runs, with any further paths from the learned potential PET-MAD-S 1.6, 4 runs: 2 to 3 s each on 4 vCPUs (AMD EPYC, Intel Xeon).", "a r²SCAN single point in VASP, to screen a proposed structure, 6 runs (145 atoms): 778 to 1,779 s each on 16 vCPUs (AMD EPYC, Intel Xeon).", "a r²SCAN relaxation in VASP, with the guest's force constants (145 atoms): 3,574 s on 32 vCPUs (Intel Xeon).", "a r²SCAN search for a saddle in VASP, with the guest's force constants and a descent to its ends, 2 runs (145 atoms): 5,781 to 7,290 s each on 32 vCPUs (AMD EPYC).", "PBEsol single points in VASP, with and without spin, 2 runs (145 atoms): 2,853 to 3,513 s each on 16 vCPUs (AMD EPYC, Intel Xeon)."]}